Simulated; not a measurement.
{"formula": "SiC", "space_group": "F-43m", "property": "the electronic and static permittivities, Born charges and optical vibrations at Γ", "method": {"name": "the dielectric response, starting from the crystal as relaxed in B3LYP", "program": "our DFT code", "run_in": "B3LYP", "as_run": ["Our DFT code calculated the response to a field and the vibrations at Γ by perturbation theory in B3LYP, for the relaxed crystal."], "by_quantity": ["birefringence: B3LYP, of the electrons alone, at long wavelengths; in size", "refractive index: B3LYP, of the electrons alone, at long wavelengths"], "in_general": "Perturbation theory gives the electronic permittivity and, except in most magnets, the Born charges. Where it can't take the ground state's functional, another stands in. Harmonic vibrations give the ions' part. Against measurements, r²SCAN's electronic permittivity was typically 5% off (HSE06's 2%), at worst 31% high or 66% low, and the top frequency 3%. Across 120 crystals, r²SCAN's static permittivity was typically 4% off below 20, and 21% above. Our DFT code gives the electrons' response and force constants. A repeat uses VASP. Our own scripts take slopes where runs give only forces or Berry phases, impose symmetry and sum rules, find the modes, and apply Gonze and Lee's formulas."}, "notes": ["Our DFT code calculated the response to a field and the vibrations at Γ by perturbation theory in B3LYP, for the relaxed crystal."], "values": {"electronic_permittivity": 6.19, "static_permittivity": 9.4, "refractive_index": 2.488, "birefringence": 0, "lowest_optical_vibration_at_Γ_in_cm⁻¹": 793, "highest_vibration_at_Γ_without_the_longitudinal_shift_in_cm⁻¹": 793, "highest_vibration_at_Γ_with_the_longitudinal_shift_in_cm⁻¹": 979}, "structure": {"cell": {"a": 4.375}, "sites": [["Si", "4a", 0, 0, 0], ["C", "4c", 0.25, 0.25, 0.25]], "relaxed_in": "B3LYP", "starting_structure": "a measured one from the Crystallography Open Database"}, "notes_on_the_results": {"notes": ["Electronic permittivity ε∞, with the ions held: 6.19. Well below the gap and above the vibrations, the mean gives a refractive index of 2.488.", "Born charges in e, as means over directions: Si +2.70, C −2.70.", "Static permittivity, with the ions free and the cell held: 9.44. The ions' part comes from the vibration at 793 cm⁻¹, whose kinetic energy is 70% C and 30% Si.", "Optical vibrations at Γ, without the longitudinal shift, in cm⁻¹: 793* (×3). Those marked * are infrared-active. With the field that a long polar wave brings, the highest frequency in any direction is 979 cm⁻¹."]}, "run_times": {"this_calculation": ["Our DFT code, B3LYP DFPT Γ-point phonons with their ground state (2 atoms, 432 k-points): 10 s on 16 vCPUs (Intel Xeon).", "Our DFT code, B3LYP single point (2 atoms, 5×5×5 k-mesh): 1 s on 16 vCPUs (Intel Xeon).", "Our DFT code, B3LYP DFPT permittivity and Born charges with their ground state, 2 runs (2 atoms): 7 s (5×5×5 k-mesh) and 18 s (432 k-points) on 16 vCPUs (Intel Xeon).", "Together these used 9.6 vCPU-minutes."]}}